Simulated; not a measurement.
{"formula": "NbNiZn2", "space_group": "P4/mmm", "property": "plasma frequency and Fermi velocity", "method": {"name": "r²SCAN", "program": "The DFT code and BoltzTraP2 26.3.1", "known_error": "In our tests on 28 metals, its plasma frequencies missed the measured ones by 13% in the median and were mostly too high, most of all in the magnets Fe and FeSn, at 1.7 and 2.6 times the measured."}, "notes": ["BoltzTraP2 interpolated the bands from 840 irreducible k-points. The sums over the Fermi surface are at 300 K, without spin–orbit coupling. The plasma frequency is Drude's, unscreened. All electrons are taken to have one mean free path λ, which isn't calculated. Correlations that make electrons heavier are left out.", "These are the figures of the magnetic order that is given, and can change much with that order."], "caution": "The crystal's structure or ground state is in some doubt; see the notes after the results.", "values": {"plasma_frequency_eV": 5.54, "rms_fermi_velocity_1e5_m_per_s": 5.64, "resistivity_times_mean_free_path_1e-16_ohm_m2": 9.63, "lowest_plasma_frequency_eV": 5.14, "highest_plasma_frequency_eV": 5.73, "resistivity_times_mean_free_path_along_best_axis_1e-16_ohm_m2": 8.7, "resistivity_times_mean_free_path_along_worst_axis_1e-16_ohm_m2": 12.3, "spin_polarisation_of_current_percent": 12}, "structure": {"cell": {"a": 2.857, "c": 6.726}, "sites": [["Nb", "1a", 0, 0, 0], ["Ni", "1b", 0, 0, 0.5], ["Zn", "2h", 0.5, 0.5, 0.2881]], "relaxed_in": "r²SCAN", "starting_structure": "a calculated one from the Alexandria database"}, "ground_state": {"method": "r²SCAN", "program": "dft", "energy_above_hull_meV_per_atom": 95, "magnetic_order": "ferromagnetic"}, "notes_on_the_results": {"notes": ["The plasma frequency is 5.73 eV in the ab plane and 5.14 along c, with a root mean square of 5.54.", "The resistivity times λ is 8.70 × 10⁻¹⁶ Ω m² in the ab plane and 12.3 along c, with a harmonic mean of 9.63.", "The mean plasma frequency is 4.15 eV for the majority spin and 3.67 eV for the minority spin, which add in squares. In these sums the two spins have 0.25 and 0.25 states per eV and atom, with root-mean-square velocities of 5.97 and 5.29 × 10⁵ m/s. With one relaxation time, the current's spin polarisation is 12%, in favour of the majority spin.", "The remaining notes are on the crystal's structure and ground state.", "DFT often gives a metal weak moments that the real one lacks, so this one's may not be real."]}, "run_times": {"this_property": ["r²SCAN single point with band energies, 5 runs (4 atoms, 3,888 k-points, spin-polarised): from 13 s (bands at 135 k-points) to 23 s (bands at 840 k-points) on 16 vCPUs (Intel Xeon), summing to 92 s.", "BoltzTraP2, band interpolation and Boltzmann transport, 3 runs (4 atoms, 10 bands): from 11 s (135 irreducible k-points) to 20 s (840 irreducible k-points) on 4 vCPUs (AMD EPYC), summing to 45 s.", "Together these used 28 vCPU-minutes."]}}